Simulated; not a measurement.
{"formula": "HfAu5", "space_group": "Cmmm", "property": "optical response and colour of a metal", "method": {"name": "r²SCAN", "program": "dft", "known_error": "In our tests on 21 metals, its reflectance near 633 nm missed the measured one by 4 percentage points in the median, but by 19 to 28 in copper, TiN and AuAl₂, and in an earlier test by 38 in VN."}, "notes": ["The spectrum is that of independent particles, without local fields or spin–orbit coupling. The free electrons' damping isn't calculated, but taken as 0.1 eV. The transitions between bands are smeared by 0.1 eV, and their lifetimes, which would smooth peaks and dips, are left out.", "A reflectance is a flat surface's at normal incidence, and the colour is that of its mirror reflection in daylight. They and ε are means over polarisations. The film is free-standing and has that mean ε, and the sunlight is AM1.5G. The sphere is far smaller than the wavelength, and a value for a range is a mean over photon energy. The dip is the lowest clear local minimum from 390 to 750 nm, and its place is only rough.", "r²SCAN puts the filled d bands of Au too high, so any transitions from them begin too low, in a true metal by some tenths of an eV.", "The lowest plasmon is taken as the first energy at which ε₁ rises through zero with an ε₂ under 2, or under 5 if that zero is sharp. The strongest peak of energy loss can lie far higher. Over 8 eV ε₁ often grazes zero, so the plasmon can be many eV wide, and another zero could have counted. Its energy hasn't been tested against measurement."], "structure": {"cell": {"a": 4.388, "b": 12.045, "c": 4.096}, "sites": [["Hf", "2a", 0, 0, 0], ["Au", "2c", 0.5, 0, 0.5], ["Au", "4i", 0, 0.337, 0], ["Au", "4j", 0, 0.164, 0.5]], "relaxed_in": "r²SCAN", "starting_structure": "a calculated one from the Alexandria database"}, "values": {"unscreened_plasma_energy_of_free_electrons_eV": 5.39, "least_unscreened_plasma_energy_over_polarisations_eV": 4.35, "polarisation_of_plasmon_and_onset": "along a", "lowest_plasmon_eV": 11.41, "interband_onset_eV": null, "reflectance_percent": {"450 nm": 41, "550 nm": 44, "633 nm": 54, "650 nm": 55}, "permittivity_at_633_nm": {"ε1": -0.86, "ε2": 13}, "dip_in_reflectance": {"wavelength_nm": 420, "reflectance_percent": 39}, "interband_ε2": {"0.5 eV": 65, "0.75 eV": 43, "1 eV": 27, "1.25 eV": 19, "1.5 eV": 17, "2 eV": 13, "3 eV": 12, "5 eV": 6.5}, "plasmonic_quality_−ε1/ε2_at_633_nm": 0.07, "colour_CIELAB": {"L*": 74, "a*": 5, "b*": 5, "C*": 7}, "sunlight_absorbed_by_an_opaque_piece_percent": 40, "daylight_through_a_10_nm_film_percent": 34, "width_of_hyperbolic_range_eV": 0.0, "absorption_of_a_small_sphere_in_water_um2_per_um3": {"400 to 700 nm": 18, "700 to 1350 nm": 5.5}, "mean_interband_ε2_from_800_to_2500_nm": 32}, "ground_state": {"method": "r²SCAN", "program": "dft", "energy_above_hull_meV_per_atom": 92, "magnetic_order": "none"}, "notes_on_the_results": {"notes": ["The free electrons' plasma energy is 5.39 eV (6.3 along a, 4.3 along b and 5.3 along c). The plasmon is given for light polarised along a, where the crystal conducts best. That polarisation's ε₁ first rises through zero at 2.32 eV, but with an ε₂ of 6.7 that is too damped to count as a plasmon. The lowest zero that is sharp, or has little loss, is the plasmon at 11.41 eV.", "Up to 8 eV, the mean ε₂ of the transitions between bands has a local peak of 19 at 3.6 eV. For light polarised along a, the ε₂ of the transitions between bands is already over 1 at 0.3 eV, the lowest energy that is looked at, so no onset is given. A clear window, in which it stays under 1 just above the plasmon, is looked for only where the plasmon lies under 5 eV.", "At 633 nm, by axis, ε is −7.0 + 6.8i along a, 5.5 + 20i along b and −1.0 + 12i along c. Depending on the polarisation, it reflects 64% along a, 50% along b and 47% along c, a contrast of 17 points.", "Between 0.5 and 5 eV, a small sphere of it in water absorbs with its most prominent peak at 2.16 eV, where its cross-section for each volume is 22 μm² per μm³ and ε is −2.8 + 6.0i for the polarisation that absorbs most. By 5 eV that cross-section has risen further, to 73. The sphere's plasmon needs ε₁ near −3.5 and a small ε₂.", "From 1.27 eV to 2.31 eV, ε₁ is negative for one polarisation and positive for another, and that is the widest of several such stretches. But to count as hyperbolic it has to be larger in size than ε₂ in both, and no such range is 0.05 eV wide. Within that stretch it comes nearest at 1.84 eV, where ε is −9.9 + 7.4i along a, 5.9 + 19i along b and −3.3 + 12i along c.", "The remaining notes are on the crystal's structure and ground state.", "Another structure of this formula, one from Alexandria in space group C2/m, lies 28 meV per atom below the crystal."]}, "run_times": {"this_property": ["r²SCAN single point with independent-particle optics (6 atoms, 540 k-points, 270-point k-mesh for the optics, 101 bands, k·p interpolation between the k-points): 92 s on 4 vCPUs (Intel Xeon)."]}}